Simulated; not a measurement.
{"step": "Ru(dmpd)* → Ru* + dmpd*", "covered_by": "O*, 18 in the cell, or 13.3 a nm²", "abbreviations": {"dmpd": "2,4-dimethylpentadienyl, C7H11"}, "face": "Ru(10-15)", "about": "Part of a network of reactions for the thermal atomic layer deposition of Ru on itself. The slab was cut from the crystal at rev-vdW-DF2's lattice (a = 2.711, c = 4.276 Å), and is 7.2 Å thick, with its lowest 50% of atoms held. It has narrow (0001) terraces, between steps of both close-packed sorts. In rev-vdW-DF2's tests of this slab with Cl, CO and an adatom, a finer k-mesh than the energies' moved an energy of adsorption by up to 0.01 eV (0.6%), a wider cell (where the site was the same) by 0.01 eV (0.6%), and more held layers by 0.13 eV (7.0%), where the percentages are of those energies' mean size.", "method": "Plane-wave PAW DFT in our DFT code. rev-vdW-DF2 made the structures and vibrations, from starts that learned potentials proposed, and r²SCAN+rVV10, optB88-vdW and RPBE are single points on those structures. optB88-vdW is close kin to rev-vdW-DF2, so their agreement shows little. RPBE has no dispersion, so it binds large fragments too weakly, to the slab and to each other. A star marks what is adsorbed. Energies are electronic, with no zero-point energy unless they say so. PET-MAD ran with D3 dispersion. The slab is Ru80, with its lowest 40 atoms held, in a cell of 1.35 nm² by 27.5 Å, with a dipole correction. Its k-mesh is 2×2 shifted for structures and 3×3 for energies, which are extrapolated from a Gaussian smearing of 0.2 eV. Each energy had a search for lower electronic states. rev-vdW-DF2's also tested for a magnet, and the other methods have spin only where it found one. In a bond or a structure the slab's atoms are marked (s) and the layer's (l), and z is from the slab's highest atom under the layer alone. Atoms count as bonded within 1.22 times the sum of their covalent radii plus 0.1 Å, and hollows of different stacking aren't told apart. Wavenumbers are with the slab held still, so by the reduced mass the stretch of a bond to one of its atoms is too low, by up to about half where that atom is much the lighter. The layer is held still too, so the stretch of a heavy atom's bond to one of its light atoms can be several times too low. The layer's copies are spectators, and whatever the equation names is added to them. Every structure has that same count, which stay whole on the slab but are arranged anew, and its energy is taken against the layer alone, as its own search arranged it, which needn't be the lowest way. What is added can squeeze the spectators into the rest of a small cell, which can cost more than on a wide face at this coverage. Only a metal atom that is added, bare or in a complex, may bond to spectators, and not if one of its ligands is their like. Any other bond to one counts as another species, and so as another step. Whether such a layer would form, or last at a process's temperature, isn't tested here. Each reactant and product is at its lowest found, in a cell of its own with the whole layer.", "the_layer_alone_in_rev-vdW-DF2": {"copies_by_their_bonds": {"O to 3 Ru": 13, "O to 2 Ru": 5}}, "search": "The learned potential PET-MAD began 64 scans, tried tops in 64 further arrangements of the spectators, and refined the lowest. A further search put DFT's top on the clean face among the spectators. DFT tried only the lowest few paths, and a lower one may exist. Moves between sites, of the spectators too, are taken to be faster than the step.", "known_errors": ["Against 15 barriers of small molecules on Ru, Rh, Ir and NiAl, derived from measurements (three are those of functionals that match molecular beams, one of them RPBE), the mean absolute error was 0.41 eV (46% of the mean size) in rev-vdW-DF2, 0.50 (55%) in r²SCAN+rVV10, 0.35 (39%) in optB88-vdW and 0.16 (18%) in RPBE. On average rev-vdW-DF2 put the 7 from the gas 0.56 eV (77%) too low, the 5 splittings on the surface 0.29 eV (31%) too low and the 3 recombinations 0.28 eV (22%) too high. In rev-vdW-DF2, 29 differences between them of over 0.2 eV (0.87 on average) were 58% off, and 86% had the right sign. So rev-vdW-DF2 missed our pass mark (0.2 eV and 25%, with differences under 50% off and 85% right in sign). RPBE met it. Trends between faces are barely tested. No measured case had a halogen, a precursor or a large ligand, or was on Mo or a silicide.", "In all 26 whole reactions that were checked against tabulated enthalpies (of metal halides, carbonyls and RuO₄), all four methods put the way from the gaseous precursor to the film too far uphill, by a mean 1.6 to 1.9 eV a molecule (47% to 57% of the mean size). Their spread doesn't show this error, and how it's shared among the steps is unknown.", "That check is of clean faces. Among spectators only two values were checked, water's binding among O on Ru and CO's barrier to burning among O on Rh (with 0.44 of a layer, against the measured 0.5), and the mean absolute error was 0.18 eV (20% of the mean size) in rev-vdW-DF2, 0.33 (37%) in r²SCAN+rVV10, 0.18 (21%) in optB88-vdW and 0.27 (30%) in RPBE. These are too few for a pass.", "A lower arrangement may exist. A fragment that is no step's reactant has seldom had such a start.", "Of 161 random states and tops on covered faces, a search twice as long from another seed found one lower by over 0.1 eV for 29 (18%), by 1.12 eV at most, and only a higher one for 25. It found one for 1 of the 2 that had none.", "In 14 random cases with no spin in the narrower cells, VASP's r²SCAN+rVV10 gave the saddles' heights over their two ends within 0.008 eV of this program's on average (1.0% of their mean size), and 0.04 eV at worst."], "outcome": "On the lowest proposed path DFT couldn't converge this step's saddle, so the barrier is only an estimate, which may be too high or too low. The top is no stationary point: DFT relaxed it with its reacting coordinates held where PET-MAD's path was highest, and with springs on any other bond within the adsorbate that was about to part. Its distances from the slab were held too, as a first relaxation slid away from that point or was otherwise unsound. ", "top_above_the_reactants_eV": {"clean": {"rev-vdW-DF2": 0.26, "r²SCAN+rVV10": 0.26, "optB88-vdW": 0.25, "RPBE": 0.39}}, "top_above_the_products_eV": {"clean": {"rev-vdW-DF2": 0.53, "r²SCAN+rVV10": 0.55, "optB88-vdW": 0.48, "RPBE": 0.62}}, "reaction_energy_eV": {"covered": {"rev-vdW-DF2": 0.98, "r²SCAN+rVV10": 0.97, "optB88-vdW": 0.98, "RPBE": 1.44, "range": "0.47 eV, 43% of their mean size (0.01 eV without RPBE)", "signs": "agree"}, "clean": {"rev-vdW-DF2": -0.26, "r²SCAN+rVV10": -0.3, "optB88-vdW": -0.23, "RPBE": -0.23}}, "in_rev-vdW-DF2": {"apart": {"Ru(dmpd)*": "Ru to 2 Ru; Ru to a spectator's O (×2)", "Ru*": "Ru to 5 Ru; Ru to a spectator's O (×2)", "dmpd*": "C to 1 Ru"}, "at_the_top": {"bonds_to_the_slab_Å": {"Ru1–Ru(s)": [2.46, 2.63, 2.83], "C2–Ru(s)": [2.17]}, "own_bonds_Å": {"C2–C5": 1.47, "C5–C6": 1.5, "C5–C10": 1.37, "C10–C12": 1.46, "C12–C13": 1.36, "C12–C16": 1.5}, "bader_charge_e": 1.49, "bader_charges_e": {"Ru1": 1.24, "C2": -0.13, "C5": 0.01, "C6": 0.03, "C10": -0.03, "C12": -0.01, "C13": -0.04, "C16": 0.03}, "work_function_eV": {"the_layer_alone": 6.83, "with_it": 5.71}, "wavenumbers_cm-1": "18 49 62 89 127 143 147 163 180 181 236 240 302 315 348 416 448 474 541 593 676 770 844 849 879 915 967 984 997 1002 1024 1045 1083 1185 1256 1336 1360 1364 1380 1389 1422 1423 1431 1441 1528 1573 2931 2936 2959 2975 2987 3024 3034 3036 3043 3054 3144", "to_the_nearest_spectators_Å": ["Ru1–O(l) 1.82", "Ru1–O(l) 1.82", "Ru1–O(l) 2.13", "Ru1–O(l) 2.18"]}}, "notes": ["Ru(dmpd)* is bound differently on the clean face (Ru to 5 Ru; C to 1 Ru (×3); C to 2 Ru), so the two faces' values are of unlike states.", "On the clean face, the Ru–C distance is already 2.60 Å in the minimum before the saddle, which is past what counts as a bond. "], "notes_on_the_results": {"doubts": ["The top, with the layer, moves an atom of the slab by about 0.99 Å, so it doesn't simply lie on the face as that was cut."]}, "run_times": ["a search for a fragment's layers with the learned potential PET-MAD (112 atoms): 3,385 s on 16 vCPUs (AMD EPYC).", "anneals by molecular dynamics, and relaxations with a learned potential, and not DFT (98 atoms): 121 s on one shared H100.", "relaxations with a learned potential, and not DFT (98 atoms): 1 s on one shared H100.", "rev-vdW-DF2 relaxation of a slab in our DFT code, 5 runs (98 atoms): 94 to 328 s each on 16 vCPUs (AMD EPYC, Intel Xeon).", "rev-vdW-DF2 single point on a slab in our DFT code, with a search for lower electronic states, 4 runs (98 to 117 atoms): 64 to 1,986 s each on 16 vCPUs (AMD EPYC, Intel Xeon).", "a search for a fragment's poses with the learned potential PET-MAD (99 atoms): 1,167 s on 16 vCPUs (Intel Xeon).", "a search for a step's saddles with the learned potential PET-MAD, 3 runs (99 to 117 atoms): 2,603 to 9,205 s each on 16 vCPUs (AMD EPYC, Intel Xeon).", "a search for a fragment's poses among spectators with the learned potential PET-MAD (117 atoms): 805 s on 16 vCPUs (AMD EPYC).", "rev-vdW-DF2 search for a saddle and its ends in our DFT code, with the learned potential PET-MAD choosing the steps (117 atoms): 2,684 s on 16 vCPUs (AMD EPYC).", "r²SCAN+rVV10 single point on a slab in our DFT code, with a search for lower electronic states, 2 runs (98 to 117 atoms): 331 to 668 s each on 16 vCPUs (AMD EPYC, Intel Xeon).", "optB88-vdW single point on a slab in our DFT code, with a search for lower electronic states, 2 runs (98 to 117 atoms): 119 to 744 s each on 16 vCPUs (AMD EPYC, Intel Xeon).", "RPBE single point on a slab in our DFT code, with a search for lower electronic states, 2 runs (98 to 117 atoms): 134 to 327 s each on 16 vCPUs (Intel Xeon).", "rev-vdW-DF2 relaxation of a held top in our DFT code, with the learned potential PET-MAD choosing the steps (117 atoms): 192 s on 16 vCPUs (AMD EPYC).", "rev-vdW-DF2 force constants of an adsorbate by finite differences in our DFT code, 4 runs (117 atoms): 701 to 2,846 s each on 16 vCPUs (AMD EPYC, Intel Xeon)."]}